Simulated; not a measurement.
{"formula": "C4H10N4Na2O7", "space_group": "P-1", "property": "one free layer's structure and bands, and the energy to peel it off the crystal", "method": {"name": "r²SCAN+rVV10, with HSE06 for the gap that is marked so", "program": "dft", "known_error": "In our tests its exfoliation energies lay within the wide scatter of measurements for three crystals and 35% under the one measurement for a fourth, the gaps of 11 monolayers were on average a fifth narrower than tunnelling spectra give on a substrate (which itself narrows them), and the ionisation energies of three dichalcogenides were within 0.15 eV of the usual values on a substrate, so that with the narrow gaps their affinities came out 0.4 to 0.6 eV too large, while wide-gap BN's ionisation energy was 1.5 eV too small. Those tests were all without HSE06."}, "notes": ["Here k is in the reciprocal vectors of the layer's cell.", "The layer's values leave out spin–orbit coupling.", "The shortest contact between the crystal's layers is H–H.", "The layer was relaxed with about 14 Å of vacuum between its images, keeping its symmetry, and wasn't tested for distortions or unstable vibrations. Its cell is converged to about 0.3% by its stress, with any steps made between relaxations in fixed cells.", "The space group and the ground state are the bulk crystal's, as are the sizes of the errors in the later notes, though their warnings about the method hold for the layer too.", "The remaining notes are on the crystal's structure and ground state.", "The gap in r²SCAN+rVV10 is typically 20 to 30% too narrow, by our tests."], "caution": "Some of these results are doubtful; see the notes after them.", "structure": {"free_layer": {"layer_group_in_its_standard_setting": "p-1", "cell": {"a": 6.54, "b": 8.156, "gamma": 94.23}, "columns": ["element", "x", "y", "height_Å"], "atoms": [["Na", 0.6212, 0.872, -0.95], ["Na", 0.2544, 0.4943, -0.9], ["Na", 0.7456, 0.5057, 0.9], ["Na", 0.3788, 0.128, 0.95], ["C", 0.1458, 0.2299, -4.848], ["C", 0.7069, 0.3412, -4.514], ["C", 0.0702, 0.3391, -3.767], ["C", 0.8439, 0.3086, -3.33], ["C", 0.1561, 0.6914, 3.33], ["C", 0.9298, 0.6609, 3.767], ["C", 0.2931, 0.6588, 4.514], ["C", 0.8542, 0.7701, 4.848], ["O", 0.1758, 0.4545, -3.326], ["O", 0.6217, 0.0719, -2.749], ["O", 0.9431, 0.9319, -1.917], ["O", 0.3404, 0.2225, -1.279], ["O", 0.6167, 0.5864, -1.227], ["O", 0.9007, 0.3885, -1.065], ["O", 0.2753, 0.8637, -0.401], ["O", 0.7247, 0.1363, 0.401], ["O", 0.0993, 0.6115, 1.065], ["O", 0.3833, 0.4136, 1.227], ["O", 0.6596, 0.7775, 1.279], ["O", 0.0569, 0.0681, 1.917], ["O", 0.3783, 0.9281, 2.749], ["O", 0.8242, 0.5455, 3.326], ["N", 0.8071, 0.1376, -2.865], ["N", 0.9711, 0.0732, -2.44], ["N", 0.6577, 0.5124, -2.304], ["N", 0.8024, 0.4133, -2.175], ["N", 0.1976, 0.5867, 2.175], ["N", 0.3423, 0.4876, 2.304], ["N", 0.0289, 0.9268, 2.44], ["N", 0.1929, 0.8624, 2.865], ["H", 0.2021, 0.3074, -5.679], ["H", 0.7275, 0.2495, -5.284], ["H", 0.0303, 0.1371, -5.196], ["H", 0.7464, 0.4639, -4.906], ["H", 0.2747, 0.1677, -4.449], ["H", 0.548, 0.3346, -4.196], ["H", 0.4492, 0.179, -1.822], ["H", 0.2143, 0.1781, -1.705], ["H", 0.1629, 0.8912, -0.995], ["H", 0.7898, 0.2188, -0.209], ["H", 0.2102, 0.7812, 0.209], ["H", 0.8371, 0.1088, 0.995], ["H", 0.7857, 0.8219, 1.705], ["H", 0.5508, 0.821, 1.822], ["H", 0.452, 0.6654, 4.196], ["H", 0.7254, 0.8323, 4.449], ["H", 0.2536, 0.5361, 4.906], ["H", 0.9698, 0.8629, 5.196], ["H", 0.2725, 0.7505, 5.284], ["H", 0.7979, 0.6926, 5.679]], "relaxed_in": "r²SCAN+rVV10"}, "bulk_crystal": {"cell": {"a": 6.521, "b": 8.377, "c": 9.575, "alpha": 93.59, "beta": 103.93, "gamma": 96.55}, "sites": [["Na", "2i", 0.1017, 0.363, 0.4069], ["Na", "2i", 0.2846, 0.0249, 0.596], ["C", "2i", -0.0127, 0.769, 0.0252], ["C", "2i", 0.19, 0.7713, 0.1435], ["C", "2i", 0.39, 0.8139, 0.0846], ["C", "2i", 0.3849, 0.7306, 0.9412], ["O", "2i", 0.02, 0.5402, 0.2244], ["O", "2i", 0.0722, 0.0791, 0.3665], ["O", "2i", 0.2143, 0.2876, 0.6422], ["O", "2i", 0.2371, 0.6356, 0.5532], ["O", "2i", 0.3408, 0.8749, 0.3903], ["O", "2i", 0.3738, 0.4238, 0.2871], ["O", "2i", 0.4692, 0.0811, 0.8514], ["N", "2i", 0.0628, 0.9875, 0.2526], ["N", "2i", 0.1923, 0.6109, 0.1986], ["N", "2i", 0.1993, 0.8857, 0.27], ["N", "2i", 0.3747, 0.5567, 0.2298], ["H", "2i", 0.0253, 0.3341, 0.053], ["H", "2i", -0.0082, 0.878, 0.9693], ["H", "2i", 0.1495, 0.2408, 0.9284], ["H", "2i", 0.1214, 0.3408, 0.692], ["H", "2i", 0.2789, 0.712, 0.4883], ["H", "2i", 0.2774, 0.787, 0.8584], ["H", "2i", 0.3577, 0.3325, 0.6975], ["H", "2i", 0.3714, 0.6137, 0.6167], ["H", "2i", 0.3211, 0.6031, 0.9311], ["H", "2i", 0.458, 0.2531, 0.0797]], "relaxed_in": "r²SCAN+rVV10", "starting_structure": "a measured one from the Crystallography Open Database"}}, "values": {"exfoliation_energy_meV_per_Å2": 21.3, "exfoliation_energy_meV_per_atom": 21, "layer_band_gap_eV": 3.18, "layer_gap_is_direct": null, "layer_least_direct_gap_eV": 3.18, "layer_least_direct_gap_at": "Γ", "layer_band_gap_hse06_eV": 4.24, "layer_ionisation_energy_eV": 4.85, "layer_electron_affinity_eV": 1.67, "layer_magnetic_order": "none", "layer_thickness_between_outermost_nuclei_Å": 11.36, "layer_strain_when_freed_percent": {"least": -3.5, "greatest": 1.5}, "layer_spacing_in_the_crystal_Å": 9.25, "shortest_contact_between_layers_Å": 2.07}, "ground_state": {"method": "r²SCAN+rVV10", "program": "dft", "energy_above_hull_meV_per_atom": 426, "magnetic_order": "none"}, "notes_on_the_results": {"notes": ["The layer changes its shape when it's freed, with atoms moving by up to 1.5 Å.", "The layer's gap comes out indirect, with its valence top at Γ and its conduction bottom at k = (0, 0.5), but by under 0.1 eV, too little for the method to settle.", "In HSE06, by the DFT code, at the same positions and without spin–orbit coupling, the layer's gap is 4.24 eV, direct or nearly so. The crystal's gap in HSE06 is 4.35 eV.", "The remaining notes are on the crystal's structure and ground state.", "The crystal's relaxation moved far from the starting structure."]}, "run_times": {"this_property": ["r²SCAN+rVV10 single point, 5 runs (54 atoms): from 10 s to 15 s (both of those: 12 k-points, cell with vacuum) on 16 vCPUs (AMD EPYC), summing to 62 s.", "r²SCAN+rVV10 relaxation in a fixed cell, 6 runs (54 atoms, 12 k-points, cell with vacuum): from 32 s (10 steps) to 65 s (16 steps) on 16 vCPUs (AMD EPYC), summing to 4.9 min.", "r²SCAN+rVV10 single point with band energies, 2 runs (54 atoms, 12 k-points, cell with vacuum): 37 s (bands at 28 k-points) and 39 s (bands at 49 k-points) on 16 vCPUs (AMD EPYC).", "HSE06 single point with band energies (54 atoms, 6 k-points, bands at 2 k-points, cell with vacuum): 40 s on 32 vCPUs (AMD EPYC).", "HSE06 single point (54 atoms, 12 k-points): 20 s on 16 vCPUs (AMD EPYC).", "Together these used 2.4 vCPU-hours."]}}